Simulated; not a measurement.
{"formula": "ZrSeS", "space_group": "P3m1", "property": "relaxed structure and ground state", "method": {"name": "MS2", "program": "VASP 6.6.1", "in_general": "The crystal is relaxed with density functional theory in VASP, a plane-wave PAW code, using MS2, a meta-GGA functional, with spin. DFT starts from a learned potential's guess (PET-MAD or PET-OMat) where that lies near the starting structure, and from the starting structure too where the guess goes far. A few collinear magnetic orders are tried wherever a moment survives, and the relaxation keeps the starting symmetry unless such an order lowers it. All this is at 0 K, for perfectly ordered crystals, without zero-point energy, spin–orbit coupling, a Hubbard U or long-range dispersion forces. VASP gives the energies, forces and stresses, and our own optimiser moves the atoms and the cell, with the stress corrected for the finite cutoff. In our tests, runs on one structure settled in states up to 0.17 eV per atom apart, and volumes were up to 8% too small.", "caveats": ["Real crystals have S and Se mixed at random. This is an ordered model, with S on one side of each layer and Se on the other."]}, "structure": {"cell": {"a": 3.73, "c": 6.379}, "sites": [["Zr", "1a", 0, 0, 0], ["Se", "1b", "1/3", "2/3", 0.2546], ["S", "1c", "2/3", "1/3", 0.7821]], "relaxed_in": "MS2", "starting_structure": "a calculated one from the Materials Project", "before_relaxation": {"space_group": "P3m1", "cell": {"a": 3.75, "c": 6.235}, "sites": [["Zr", "1a", 0, 0, 0], ["Se", "1b", "1/3", "2/3", 0.2591], ["S", "1c", "2/3", "1/3", 0.7784]]}}, "values": {"volume_Å3_per_atom": 25.61, "density_g_per_cm3": 4.37, "formation_energy_eV_per_atom": -1.558, "band_gap_eV": 0.89, "least_direct_gap_eV": 1.54, "magnetic_order": "none"}, "notes_on_the_results": {"notes": ["Relaxed ZrSeS: space group P3m1, 3 atoms in the primitive cell, 25.61 Å³ per atom, 4.37 g/cm³", "Neighbours: Zr has 3 S at 2.56 Å and 3 Se at 2.70 Å [ZrS₃Se₃ octahedron]. Se has 3 Zr at 2.70 Å. S has 3 Zr at 2.56 Å. The shortest Zr–Zr distance is 3.73 Å.", "The strongest bonds, judged by their lengths, form layers, and the shortest contact between those is Se–S at 3.99 Å.", "Formation energy: −1.558 eV per atom, from hcp Zr (space group P6_3/mmc), trigonal Se (space group P3_121) and orthorhombic S₈ (space group Fddd).", "Magnetism: no moments survive from a start with parallel spins.", "Band gap (MS2): 0.89 eV, indirect, from Γ to L. The least direct gap is 1.54 eV, at Γ."]}, "run_times": {"this_calculation": ["VASP, MS2 single point (3 atoms, 75 k-points, spin-polarised, light settings): 46 s on 4 vCPUs (AMD EPYC).", "The learned potential PET-OMat, finite-difference Hessian to precondition DFT's relaxation, 2 runs (3 atoms): 9 s each on 4 vCPUs (AMD EPYC).", "VASP, MS2 relaxation, 2 runs (3 atoms, 4 steps): 66 s (75 k-points) and 1.9 min (288 k-points) on 4 vCPUs (AMD EPYC).", "VASP, MS2 single point with band energies (3 atoms, 288 k-points, bands at 248 k-points): 3.9 min on 4 vCPUs (Intel Xeon).", "Together these used 32 vCPU-minutes."]}}